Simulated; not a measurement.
{"what": "The passage of one Nb atom through monolayer h-BN with a four-atom hole (one N and its three neighbours) whose 6 rim atoms are replaced by O.", "series": ["Metals through monolayer h-BN with a four-atom hole (one N and its three neighbours) whose 6 rim atoms are replaced by O (the metal changes)", "Nb through openings in monolayer h-BN (the opening changes)"], "method": "Plane-wave PAW DFT in our DFT code, with a smooth cutoff about 540 eV, Gaussian smearing of 0.01 eV, a dipole correction and a search for lower electronic states at each minimum and top. Structures, and every value that names no other method, are from r²SCAN+rVV10 on Γ alone, at its own lattice constant. The values of HSE06+rVV10, rev-vdW-DF2, RPBE are single points at those structures, and not their own minima or saddles. HSE06's rVV10 has our DFT code's own fitted damping. RPBE has no dispersion. The periodic cell is neutral, with one guest, and the sheet free-standing, with no substrate, metal film or field. Energies are static, with no zero-point or thermal terms, and with collinear spin and no spin–orbit coupling.", "search": "The learned potential PET-MAD-S 1.6 proposed the structures: it dropped the atom on up to ten spots of each face (or of one, where they're alike) and put it at 16 random places in the sheet, all within 3.1 Å of the defect's middle. The minima and tops given here were then relaxed in r²SCAN+rVV10, with every atom free and the cell fixed, the tops by a climbing elastic band. The atom was also dropped into the widest channel in r²SCAN+rVV10 itself. The path is the lowest over all those hops, which may be joined through copies by symmetry. Hops that looked far lower than the highest weren't climbed. No path was tried on which the atom stays behind in place of one of the sheet's, so a lower route may exist.", "lab_check": "The barriers are unchecked, as we found no measured one for a metal's passage through a known opening. Against related measurements, mostly on supported sheets or bulk crystals, r²SCAN+rVV10 missed two of our marks. Taking a top under the free atom's energy plus 0.3 eV as passable, it gave 4 of 5 reported outcomes (3 of them inferred with DFT's help), but not the only one that was blocked, Au at bilayer silica. For K on graphene it gave a binding 46% (0.46 eV) stronger, and a height just over 7% lower, than those on graphite, against marks of 25% and 7%. It met our marks on 6 bond lengths in graphene's holes (1.2% off on average; 4 are EXAFS fits of N-doped carbon powders) and on adatoms' sites and magnetism (5 of 6 right, but not Co's site).", "known_errors": "The search can miss a lower path or minimum. A second one, with other random starts and twice the effort, moved 5 of 58 random cases' barriers by over 0.1 eV: one down by 0.4 eV (53%), and four up by 8 to 14%. Another learned potential led DFT to a barrier over 0.1 eV lower in 2 of 27 (by 4 to 5%), and to such a deeper minimum in 1 of 28 (by 7% of its binding). Cells about twice as large moved 10 barriers by 0.05 eV on average (1.5% of their mean, but 45% of the smallest), and their binding energies by up to 7%, though the cases that depend most on the k-mesh weren't among them. In 4 cases VASP, on the same structures, differed by up to 0.02 eV in the barrier (at most 8%) and up to 0.13 eV in the binding energy (29% of that one).", "definitions": "A minimum counts if the guest has pulled none of the sheet's atoms from its place and lies within 3.9 Å of the defect's axis, or else only where no other was found. A landing is the lowest such one that an atom dropped from that side relaxed into, which can lie within the sheet, or at which the proposed paths stopped at over 0.5 Å from the middle on that side, if the way from there has the same top. A barrier is the path's top over that landing, so it leaves out the energy to get away again afterwards. The binding energy is the free atom's and the empty sheet's, less that of the deepest minimum that counts, which needn't lie on the path. A height is over the sheet's middle plane, as that lies about the atom. The solid metal is bcc Nb.", "doubts": ["Some of these results are doubtful; see the notes after them."], "empty_sheet": {"cell": "B33O6N29", "unstrained_lattice_constant_A": 2.499, "faces_are_alike": true, "widest_straight_channel_radius_to_the_nuclei_A": 2.56, "buckling_A": 0.01, "cell_moment_muB": {"r²SCAN+rVV10": 0.0, "HSE06+rVV10": 0.0, "rev-vdW-DF2": 0.0, "RPBE": 0.0}, "highest_filled_and_lowest_empty_level_from_the_upper_vacuum_eV": {"r²SCAN+rVV10": [-6.24, -0.85], "HSE06+rVV10": [-6.8, -1.04]}, "about": "This is the lowest form that was found from starts near the plain cut. One whose atoms have hopped to other sites could be lower.", "largest_move_as_the_opening_relaxed_A": 0.1}, "free_atom_moment_muB": {"r²SCAN+rVV10": 5.0, "HSE06+rVV10": 5.0, "rev-vdW-DF2": 5.0, "RPBE": 5.0}, "outcome": "In r²SCAN+rVV10 the cell's moment is 5 μB at the upper landing and 3 at the top, so the barrier assumes that the spin changes freely on the way.", "energies": {"barrier_from_above_eV": {"r²SCAN+rVV10": 0.44, "HSE06+rVV10": 0.35, "rev-vdW-DF2": 0.19, "RPBE": 0.68}, "binding_energy_eV": {"r²SCAN+rVV10": 0.86, "HSE06+rVV10": 0.77, "rev-vdW-DF2": 0.87, "RPBE": 0.26}, "top_over_the_free_atom_eV": {"r²SCAN+rVV10": -0.42, "HSE06+rVV10": -0.43, "rev-vdW-DF2": -0.68, "RPBE": 0.42}, "deepest_minimum_over_the_solid_metal_eV": {"r²SCAN+rVV10": 5.9}, "top_over_the_solid_metal_eV": {"r²SCAN+rVV10": 6.34}, "deepest_minimum_over_an_adatom_on_the_perfect_sheet_eV": {"r²SCAN+rVV10": 0.07, "HSE06+rVV10": 0.15, "rev-vdW-DF2": 0.17, "RPBE": 0.2}, "top_over_an_adatom_on_the_perfect_sheet_eV": {"r²SCAN+rVV10": 0.51, "HSE06+rVV10": 0.49, "rev-vdW-DF2": 0.35, "RPBE": 0.88}}, "agreement": {"barrier_from_above": "The 4 functionals span 0.49 eV (111% of r²SCAN+rVV10's value), and agree on the sign.", "binding_energy": "The 4 functionals span 0.61 eV (71% of r²SCAN+rVV10's value), and agree on the sign.", "top_over_the_free_atom": "The 4 functionals span 1.10 eV (262% of r²SCAN+rVV10's value), and differ in sign."}, "landing_from_above": {"height_A": 1.96, "nearest_neighbours_A": {"O": [2.29]}, "guest_hirshfeld_moment_muB": 4.43, "guest_bader_charge_e": 0.18, "largest_move_of_a_sheet_atom_A": 0.1, "cell_moment_muB": {"r²SCAN+rVV10": 5.0, "HSE06+rVV10": 5.0, "rev-vdW-DF2": 5.0, "RPBE": 5.0}, "highest_filled_and_lowest_empty_level_from_the_upper_vacuum_eV": {"r²SCAN+rVV10": [-2.87, -1.89], "HSE06+rVV10": [-3.31, -1.6]}}, "top_of_the_path": {"height_A": -0.52, "nearest_neighbours_A": {"O": [2.34, 2.34]}, "guest_hirshfeld_moment_muB": 3.19, "guest_bader_charge_e": 0.6, "largest_move_of_a_sheet_atom_A": 0.17, "cell_moment_muB": {"r²SCAN+rVV10": 5.0, "HSE06+rVV10": 3.0, "rev-vdW-DF2": 3.11, "RPBE": 4.1}, "highest_filled_and_lowest_empty_level_from_the_upper_vacuum_eV": {"r²SCAN+rVV10": [-1.62, -1.32], "HSE06+rVV10": [-1.87, -1.51]}, "energy_of_bending_the_sheet_alone_eV": 0.19}, "path": {"about": "From above to below, in r²SCAN+rVV10. Energies count from the landing from above, and the images' include the smearing's entropy.", "steps": [{"minimum_eV": 0.0, "height_A": 1.96, "nearest_neighbours_A": {"O": [2.29]}}, {"hop": "climbed", "top_eV": 0.44, "images_height_A": [1.96, 1.69, 1.25, 0.52, -0.02, -0.52, -1.24, -1.76, -1.96], "images_eV": [0.0, 0.03, 0.13, 0.44, 0.24, 0.44, 0.13, 0.02, 0.0], "images_cell_moment_muB": [5.0, 5.0, 5.0, 5.0, 3.0, 3.0, 5.0, 5.0, 5.0], "its_dips_relaxed": [{"minimum_eV": 0.24, "height_A": 0.0, "nearest_neighbours_A": {"O": [2.29, 2.29]}}]}, {"minimum_eV": 0.0, "height_A": -1.96, "nearest_neighbours_A": {"O": [2.29]}}], "crosses_this_far_from_the_axis_A": 0.3}, "structures": {"about": "Cartesian positions in Å, from r²SCAN+rVV10, of the guest and of 24 of the sheet's atoms about its way.", "cell": [[14.996, 0.0, 0.0], [-7.498, 12.987, 0.0], [0.0, 0.0, 14.0]], "empty": ["B -2.44 2.88 0.00", "O -1.20 2.26 0.00", "N -2.49 4.33 0.00", "B 1.28 -3.55 0.00", "O 1.35 -2.17 0.00", "O 2.56 -0.09 0.00", "B 0.00 2.93 0.00", "O 1.20 2.26 0.00", "N 0.00 4.36 0.00", "B 2.53 -1.46 0.00", "N 3.78 -2.18 0.00", "B 3.71 0.67 0.00", "N 4.99 -0.01 0.00", "B 2.44 2.88 0.00", "N 3.68 2.13 0.00", "N 2.49 4.33 0.00", "N -3.78 -2.18 0.00", "B -3.71 0.67 0.00", "O -2.56 -0.09 0.00", "N -3.68 2.13 0.00", "B -1.28 -3.55 0.00", "N 0.00 -4.25 0.00", "B -2.53 -1.46 0.00", "O -1.35 -2.17 0.00"], "landing_from_above": ["Nb 1.00 1.11 1.94", "B -2.45 2.88 -0.05", "O -1.21 2.26 -0.10", "N -2.49 4.33 -0.01", "B 1.28 -3.55 0.00", "O 1.35 -2.17 -0.01", "O 2.55 -0.09 -0.01", "B -0.03 2.94 -0.01", "O 1.20 2.24 -0.04", "N 0.00 4.36 0.00", "B 2.54 -1.47 0.00", "N 3.78 -2.18 0.00", "B 3.73 0.67 0.00", "N 5.00 -0.01 0.00", "B 2.46 2.89 0.01", "N 3.69 2.13 -0.03", "N 2.49 4.33 0.00", "N -3.78 -2.18 0.01", "B -3.71 0.67 -0.02", "O -2.55 -0.09 -0.01", "N -3.69 2.13 -0.03", "B -1.28 -3.55 0.00", "N 0.00 -4.25 0.00", "B -2.53 -1.46 0.00", "O -1.35 -2.17 0.00"], "top_of_the_path": ["Nb 0.28 0.17 -0.47", "B -2.46 2.90 0.08", "O -1.21 2.28 0.17", "N -2.50 4.34 0.03", "B 1.28 -3.58 0.07", "O 1.37 -2.19 0.15", "O 2.54 -0.12 0.05", "B -0.03 2.98 0.09", "O 1.17 2.26 0.08", "N -0.01 4.38 0.04", "B 2.56 -1.51 0.07", "N 3.79 -2.20 0.02", "B 3.72 0.67 0.02", "N 4.99 -0.01 0.00", "B 2.44 2.89 0.04", "N 3.67 2.12 0.01", "N 2.48 4.32 0.01", "N -3.77 -2.18 -0.06", "B -3.71 0.68 -0.02", "O -2.53 -0.08 -0.04", "N -3.69 2.13 0.03", "B -1.27 -3.55 -0.01", "N 0.00 -4.26 0.03", "B -2.53 -1.46 -0.05", "O -1.34 -2.16 -0.03"]}, "notes_on_the_results": {"doubts": ["The top is a crossing of two electronic states, and not a smooth saddle. Other functionals would put that crossing elsewhere, so their single points there are probably too low."]}, "run_times": ["relaxation with r²SCAN+rVV10 in our DFT code (2 atoms): 4 s on 8 vCPUs (AMD EPYC).", "starting structures, relaxed by the learned potential PET-MAD-S 1.6 (68 atoms): 58 s on 4 vCPUs (AMD EPYC).", "r²SCAN+rVV10 relaxations in our DFT code, with searches for lower electronic states, 9 runs (68 to 69 atoms): 30 to 553 s each on 16 vCPUs (AMD EPYC, Intel Xeon).", "a search for resting places and paths, by the learned potential PET-MAD-S 1.6 (69 atoms): 135 s on 8 vCPUs (AMD EPYC).", "r²SCAN+rVV10 climbing elastic band in our DFT code, with a search for lower electronic states at its top (69 atoms): 3,814 s on 16 vCPUs (AMD EPYC).", "single points in our DFT code, with searches for lower electronic states, by r²SCAN+rVV10, rev-vdW-DF2, RPBE, 4 runs (1 to 69 atoms): 61 to 439 s each on 16 vCPUs (AMD EPYC, Intel Xeon).", "HSE06+rVV10 single point in our DFT code, started from r²SCAN+rVV10's, with searches for lower electronic states, 4 runs (1 to 69 atoms): 20 to 41 s each on one H100.", "single points in our DFT code, with searches for lower electronic states, by r²SCAN+rVV10 (68 atoms): 84 s on 16 vCPUs (Intel Xeon).", "r²SCAN+rVV10 relaxation of the solid metal in our DFT code (1 atoms): 9 s on 8 vCPUs (AMD EPYC)."]}